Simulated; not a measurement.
{"formula": "MgMo3S4", "space_group": "P-1", "property": "point defect", "of": {"defect": "Mg vacancy"}, "method": {"name": "HSE06 supercell at one k-point, with the atoms held where r²SCAN left them after a search in PBEsol, and corrected for its size", "program": "VASP 6.6.1, with our DFT code for the band gap and the permittivities, and pydefect 0.10.1 for the correction"}, "notes": ["Charges from +2 to −2 were calculated, in a supercell of 48 atoms whose images lie 9.5 Å apart. There, at one mean-value k-point, away from Γ, VASP relaxed eleven defect structures with PBEsol, and then, with r²SCAN, the best at each charge that the defect held. A relaxation stops, often at its first step in the second functional, once it is predicted to gain under 4 meV more in the first or 8 meV in the second, and that gain is counted. One that runs out of steps may have up to 50 meV left. The size correction (after Kumagai and Oba) uses a static permittivity of 15 to 26 by axis.", "VASP then ran HSE06 on one of the defect's structures and on the perfect cell, with the atoms held. Those are the states that were stable in r²SCAN or might become so, and the hybrid hasn't tested any other charge. The valence-band top is the perfect cell's highest level, moved by r²SCAN's step from its k-point to the true top, and the gap of 1.9 eV is HSE06's by our DFT code.", "The remaining notes are on the crystal's structure and ground state.", "The gap in r²SCAN is typically 20 to 30% too narrow, by our tests."], "caution": "Some of these results are doubtful; see the notes after them.", "structure": {"cell": {"a": 6.691, "b": 6.627, "c": 6.571, "alpha": 98.09, "beta": 90.94, "gamma": 100.07}, "sites": [["Mg", "2i", 0.1026, 0.291, -0.0169], ["Mo", "2i", 0.2359, 0.0313, 0.4164], ["Mo", "2i", 0.3962, 0.7282, 0.5411], ["Mo", "2i", 0.4562, 0.0957, 0.7694], ["S", "2i", 0.1128, 0.8767, 0.7312], ["S", "2i", 0.2101, 0.673, 0.2027], ["S", "2i", 0.2894, 0.3616, 0.636], ["S", "2i", 0.402, 0.2061, 0.1441]], "relaxed_in": "r²SCAN", "starting_structure": "a calculated one from the Materials Project"}, "values": {"host_band_gap_eV": 1.89, "stable_charges": null, "transition_levels": [{"charges": "0/-1", "above_valence_band_eV": null, "below_conduction_band_eV": null}, {"charges": "-1/-2", "above_valence_band_eV": null, "below_conduction_band_eV": null}]}, "ground_state": {"method": "r²SCAN", "program": "our DFT code", "energy_above_hull_meV_per_atom": 0, "magnetic_order": "none"}, "notes_on_the_results": {"notes": ["As the Fermi level rises through the gap, the defect's charge seems to go from 0 to −1, then −2. (0/−1) isn't settled: at a charge of 0, a further hole may well be held like the one before it, but this method can't show by how much. (−1/−2) isn't settled: at a charge of −1, its hole might trap itself in so polar a crystal, and no distortion that would trap it was calculated. It isn't known whether the defect can turn positive.", "Counting from the valence-band top, the study from r²SCAN's energies, in the same gap, has (0/−1) not settled; (−1/−2) not settled. Not all of that study's levels are settled.", "At a charge of −2, its 5 nearest S (at first 2.44 to 2.70 Å away) move by under 0.05 Å on average.", "The study in r²SCAN has these doubts, which the hybrid hasn't tested. Two or more of the vacancy's holes can bond the anions around it in many ways, and the search began from few of those. In our tests on cations' vacancies a wider one lowered some states by over 1 eV, and changed the stable charges of 25 of 38, mostly by adding a positive one low in the gap. So at the charges that hold that many holes the energy may be too high, and a stable charge or a level may be missing or wrong.", "The remaining notes are on the crystal's structure and ground state.", "The crystal's relaxation moved far from the starting structure."], "on_the_method": {"known_error": "This sort of defect wasn't checked systematically, but donors' levels deeper than 0.1 eV were 0.3 eV from measured ones on average, and anion vacancies' 0.5 eV."}}, "run_times": {"this_property": ["Our DFT code, r²SCAN single point (16 atoms, 36 k-points): 9 s on 4 vCPUs (AMD EPYC).", "Our DFT code, HSE06 single point with band energies (16 atoms, 60 k-points, bands at 10 k-points): 6.1 min on 16 vCPUs (Intel Xeon).", "Our DFT code, r²SCAN single point with band energies (16 atoms, 80 k-points, bands at 4 k-points): 5 s on 16 vCPUs (AMD EPYC).", "Our DFT code, r²SCAN DFPT Γ-point phonons, permittivity and Born charges with their ground state (16 atoms, 90 k-points, further k-points of its own for the field's response): 74 s on 16 vCPUs (AMD EPYC).", "pydefect, finite-size charge corrections, 10 runs: 2 to 4 s each on 4 vCPUs, summing to 28 s.", "Its runs, timed or not, include those on the perfect crystal, and the semilocal search for the defect's structures."]}}